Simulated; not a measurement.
{"formula": "Tl3LaO6", "space_group": "P2_1/m", "property": "spin–orbit splittings at the band edges", "method": {"name": "r²SCAN with spin–orbit coupling", "program": "dft", "known_error": "In our tests on 11 semiconductors with no atom heavier than tellurium, r²SCAN's split-off energies were typically 5% under the measured ones (in Carrier and Wei, arXiv:cond-mat/0403409), while its gaps are usually too narrow, and its spin splittings have had only one test against measurement (Sakano et al., arXiv:1205.3005)."}, "notes": ["The bands, and so the gap, were made self-consistent with spin–orbit coupling, with no atom moved.", "The crystal has an inversion, which with time reversal keeps every level twofold, so no band's spins are split.", "Coordinates of k are in the reciprocal axes of the conventional cell."], "structure": {"cell": {"a": 9.359, "b": 3.481, "c": 9.327, "beta": 108.88}, "sites": [["Tl", "2e", 0.01, 0.25, 0.1806], ["Tl", "2e", 0.33, 0.25, 0.9514], ["Tl", "2e", 0.5907, 0.25, 0.6682], ["La", "2e", 0.1951, 0.25, 0.5604], ["O", "2e", 0.1005, 0.25, 0.9638], ["O", "2e", 0.2528, 0.25, 0.302], ["O", "2e", 0.5542, 0.25, 0.8956], ["O", "2e", 0.5905, 0.25, 0.422], ["O", "2e", 0.7756, 0.25, 0.224], ["O", "2e", 0.9505, 0.25, 0.6033]], "relaxed_in": "r²SCAN", "starting_structure": "a calculated one from the Alexandria database"}, "values": {"r²SCAN_gap_without_the_coupling_eV": 0.57, "r²SCAN_gap_with_the_coupling_eV": 0.58, "valence_top_at": "near k = (0.02, 0.17, 0.23)", "conduction_bottom_at": "Γ", "valence_spin_splitting_meV": 0, "valence_spin_splitting_coefficient_α_eV_Å": 0, "conduction_spin_splitting_meV": 0, "conduction_spin_splitting_coefficient_α_eV_Å": 0}, "ground_state": {"method": "r²SCAN", "program": "dft", "energy_above_hull_meV_per_atom": 41, "magnetic_order": "none"}, "notes_on_the_results": {"notes": ["Without the coupling, neither edge is a threefold level that lies clear of the other bands, so no split-off energy is given.", "The remaining notes are on the crystal's structure and ground state.", "At its size, the gap in r²SCAN is typically 20 to 40% too narrow, by our tests, and can be under half the real one."]}, "run_times": {"this_property": ["r²SCAN+SOC single point with band energies (20 atoms, 56 k-points, with a search for the band edges over many further k-points): 36 s on 16 vCPUs (Intel Xeon)."]}}